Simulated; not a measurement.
{"formula": "BaGa2SiSe6", "space_group": "P1", "property": "band gap under pressure", "method": {"name": "r²SCAN+rVV10, from cells of slightly less and more volume with the shape and atoms relaxed, at 0 K", "program": "dft", "known_error": "In our tests of r²SCAN on nine mostly stiff crystals without moments, the gap's dE/d ln V was on average 1.0 eV from the measured one and its dE/dP 7 meV per GPa, though a soft crystal's error per GPa can be many times that."}, "notes": ["The remaining notes are on the crystal's structure and ground state.", "The gap in r²SCAN+rVV10 is typically 20 to 30% too narrow, by our tests."], "structure": {"cell": {"a": 6.411, "b": 6.518, "c": 6.644, "alpha": 98.99, "beta": 103.7, "gamma": 98.1}, "sites": [["Ba", "1a", 0, 0, 0], ["Ga", "1a", 0.5352, 0.395, 0.8318], ["Ga", "1a", 0.7988, 0.5354, 0.423], ["Si", "1a", 0.3809, 0.8255, 0.5637], ["Se", "1a", 0.1252, 0.5983, 0.2958], ["Se", "1a", 0.244, 0.131, 0.5821], ["Se", "1a", 0.4367, 0.7412, 0.8892], ["Se", "1a", 0.5724, 0.2576, 0.1487], ["Se", "1a", 0.6999, 0.8804, 0.4719], ["Se", "1a", 0.8844, 0.4487, 0.7651]], "relaxed_in": "r²SCAN+rVV10", "starting_structure": "a calculated one from the Materials Project"}, "values": {"gap_slope_with_pressure_meV_per_GPa": -92.9, "gap_slope_with_log_volume_eV": 3.19, "least_direct_gap_slope_with_log_volume_eV": 2.76, "hydrostatic_bulk_modulus_GPa": 34.3}, "ground_state": {"method": "r²SCAN+rVV10", "program": "dft", "energy_above_hull_meV_per_atom": 0, "band_gap_eV": 2.54, "magnetic_order": "none"}, "notes_on_the_results": {"notes": ["With 2% less and more volume (steps of 0.02 in ln V), and the shape and atoms relaxed, the pressure changes by +0.73 and −0.64 GPa, which is a bulk modulus of 34.3 GPa. Each 1% of volume changes a by 0.33%, b by 0.30% and c by 0.42%, and the angles too.", "The r²SCAN+rVV10 gap changes by −63 meV when squeezed and by +64 meV when stretched, so dE/d ln V is 3.19 eV and dE/dP is −92.9 meV per GPa.", "The least direct gap changes by −54 meV when squeezed and by +56 meV when stretched, so its dE/d ln V is 2.76 eV and its dE/dP is −80.4 meV per GPa."]}, "run_times": {"this_property": ["r²SCAN+rVV10 relaxation in a fixed cell, 11 runs (10 atoms, 168 k-points): from 34 s (3 steps) to 72 s (5 steps) on 16 vCPUs (AMD EPYC), summing to 9.1 min.", "r²SCAN+rVV10 single point with band energies, 3 runs (10 atoms, 48 k-points, bands at 78 k-points): 14 to 20 s each on 16 vCPUs (AMD EPYC), summing to 50 s.", "Together these used 2.6 vCPU-hours."]}}